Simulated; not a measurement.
{"formula": "PtAgTlH6", "space_group": "P312", "property": "spin–orbit splittings at the band edges", "method": {"name": "r²SCAN with spin–orbit coupling", "program": "dft", "known_error": "In our tests on 11 semiconductors with no atom heavier than tellurium, r²SCAN's split-off energies were typically 5% under the measured ones (in Carrier and Wei, arXiv:cond-mat/0403409), while its gaps are usually too narrow, and its spin splittings have had only one test against measurement (Sakano et al., arXiv:1205.3005)."}, "notes": ["The bands, and so the gap, were made self-consistent with spin–orbit coupling, with no atom moved.", "Coordinates of k are in the reciprocal axes of the conventional cell.", "The remaining notes are on the crystal's structure and ground state.", "With spin–orbit coupling a gap in r²SCAN is usually too narrow, so it needn't be nearer the real one than the gap without."], "caution": "The crystal's structure or ground state is in some doubt; see the notes after the results.", "structure": {"cell": {"a": 5.02, "c": 5.339}, "sites": [["Pt", "1a", 0, 0, 0], ["Ag", "1c", "1/3", "2/3", 0], ["Tl", "1f", "2/3", "1/3", 0.5], ["H", "6l", 0.0062, 0.2703, 0.8185]], "relaxed_in": "r²SCAN", "starting_structure": "a calculated one from the Alexandria database"}, "values": {"r²SCAN_gap_without_the_coupling_eV": 1.04, "r²SCAN_gap_with_the_coupling_eV": 0.76, "valence_top_at": "near k = (0.16, −0.07, 0.47)", "conduction_bottom_at": "near k = (0.33, 0.33, 0.48)", "valence_spin_splitting_meV": 280, "conduction_spin_splitting_meV": 220}, "ground_state": {"method": "r²SCAN", "program": "dft", "energy_above_hull_meV_per_atom": 47, "magnetic_order": "none"}, "notes_on_the_results": {"notes": ["Without the coupling, neither edge is a threefold level that lies clear of the other bands, so no split-off energy is given.", "Spins at the valence edge: the band's two branches lie 276 meV apart. The edge lies 0.199 Å⁻¹ from A, where time reversal makes them meet, and 340 meV higher than the band there. That is more than the splitting, so the edge has been moved by something else, and no linear coefficient describes it.", "Spins at the conduction edge: the band's two branches lie 217 meV apart, with their spins along [0 0 1]. The edge is a valley away from the k-points at which time reversal makes them meet, so it has no linear coefficient.", "The remaining notes are on the crystal's structure and ground state.", "Without spin–orbit coupling, a narrow gap in r²SCAN of a compound of Sb, Te, Hg or Tl can be too wide as well as too narrow."]}, "run_times": {"this_property": ["r²SCAN+SOC single point with band energies (9 atoms, 96 k-points, with a search for the band edges over many further k-points): 7 s on 16 vCPUs (AMD EPYC)."]}}